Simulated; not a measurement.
{"formula": "Ba2AgSi3", "space_group": "Fddd", "property": "point defect", "of": {"defect": "interstitial H"}, "method": {"name": "HSE06 supercell at one k-point, with the atoms held where r²SCAN left them after a search in PBEsol, and corrected for its size", "program": "VASP 6.6.1, with our DFT code for the band gap and the permittivities, and pydefect 0.10.1 for the correction", "known_error": "Hydrogen's levels were 0.09 eV from measured ones on average in eight semiconductors; those tests had no host whose gap r²SCAN closes."}, "notes": ["Charges from +1 to −1 were calculated, in a supercell of 72 atoms whose images lie 12.4 Å apart. There, at one mean-value k-point, away from Γ, VASP relaxed 13 defect structures with PBEsol, and then, with r²SCAN, the best at each charge that the defect held. A relaxation stops, often at its first step in the second functional, once it is predicted to gain under 4 meV more in the first or 8 meV in the second, and that gain is counted. One that runs out of steps may have up to 50 meV left. The size correction (after Kumagai and Oba) uses a static permittivity of 27 to 41 by axis, from our DFT code's perturbation theory with r²SCAN. That functional gives this crystal a direct gap of only 0.11 eV, so the permittivity is a rough one, from a coarse k-mesh that avoids the points of high symmetry.", "Only its likeliest places were calculated, so a lower one may have been missed. Only the nearest neighbours are listed, so longer bonds may be left out.", "A shallow level's depth isn't the hybrid's own, since the model takes its mass and permittivity from the study in r²SCAN.", "The remaining notes are on the crystal's structure and ground state.", "In an intermetallic compound, boride, carbide or silicide of a transition metal, the gap in r²SCAN can be too wide as well as too narrow."], "caution": "The crystal's structure or ground state is in some doubt; see the notes after the results.", "values": {"host_band_gap_eV": 0.17, "stable_charges": [1, 0], "transition_levels": [{"charges": "+1/0", "above_valence_band_eV": 0.16, "below_conduction_band_eV": 0.01, "kind": "shallow donor"}]}, "structure": {"origin_choice": 2, "cell": {"a": 8.615, "b": 14.934, "c": 19.893}, "sites": [["Ba", "16g", 0.125, 0.125, 0.0006], ["Ba", "16g", 0.125, 0.125, 0.5004], ["Ag", "16f", 0.125, 0.292, 0.125], ["Si", "16f", 0.125, 0.4653, 0.125], ["Si", "32h", 0.114, 0.2953, 0.878]], "relaxed_in": "r²SCAN", "starting_structure": "a measured one from the Crystallography Open Database"}, "ground_state": {"method": "r²SCAN", "program": "our DFT code", "energy_above_hull_meV_per_atom": 0, "magnetic_order": "none"}, "notes_on_the_results": {"notes": ["VASP then ran HSE06 on four of the defect's structures and on the perfect cell, with the atoms held. Those are the states that were stable in r²SCAN or might become so, and the hybrid hasn't tested any other charge. The valence-band top is the perfect cell's highest level, moved by r²SCAN's step from its k-point to the true top, and the gap of 0.2 eV is HSE06's by our DFT code.", "As the Fermi level rises through the gap, the defect's charge goes from +1 to 0. (+1/0) is shallow: no deeper state of its electron was found, and a hydrogen-like model with a calculated band mass of 0.79 free-electron masses binds it by roughly 0.011 eV. No negative state was found to be stable in the gap (though the crossing (+1/−1) lies only 0.11 eV inside the conduction band).", "Counting from the valence-band top, the study from r²SCAN's energies, in the same gap, has (+1/0) shallow, about 0.011 eV from the conduction-band bottom by a hydrogen-like model.", "At a charge of +1, it has 1 Si at 1.55 Å.", "The remaining notes are on the crystal's structure and ground state.", "Learned potentials relaxed some other structures of this formula and put them higher, and DFT didn't calculate them, so one may still be lower."]}, "run_times": {"this_property": ["Our DFT code, r²SCAN single point (24 atoms, 3×3×3 k-mesh): 19 s on 4 vCPUs (AMD EPYC).", "Our DFT code, HSE06 single point with band energies, 3 runs (24 atoms, 45 k-points): from 5.8 min (bands at 2 k-points) to 7.0 min (bands at 4 k-points) on 32 vCPUs (AMD EPYC), summing to 19 min.", "Our DFT code, r²SCAN single point with band energies (24 atoms, 45 k-points, bands at 4 k-points): 13 s on 16 vCPUs (AMD EPYC).", "Our DFT code, r²SCAN DFPT permittivity and Born charges with their ground state (24 atoms, 3×3×3 k-mesh): 11 min on 16 vCPUs (AMD EPYC).", "Our DFT code, r²SCAN DFPT Γ-point phonons with their ground state (24 atoms, 3×3×3 k-mesh): 77 min on 16 vCPUs (AMD EPYC).", "pydefect, finite-size charge corrections, 15 runs: 2 to 4 s each on 4 vCPUs, summing to 43 s.", "Its runs, timed or not, include those on the perfect crystal, and the semilocal search for the defect's structures."]}}